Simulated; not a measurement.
{"formula": "HfCoZn2", "space_group": "Pmmn", "property": "electric field gradients and quadrupole couplings", "method": {"name": "r²SCAN", "program": "dft", "known_error": "In our tests on 74 crystals, none a known magnet or with a U, 83 quadrupole couplings lay typically 10% from the measured ones, but small ones can be far off, and in four salts with nearly degenerate d orbitals Fe's Mössbauer splittings were mostly 1.6 to 3 times too large."}, "notes": ["The gradients are for atoms at rest. Vzz is the tensor's principal value of largest size. A coupling is the size of eQVzz/h, for the isotope's tabulated quadrupole moment Q (Stone, IAEA, INDC(NDS)-0833, 2021).", "Spin–orbit coupling is left out, which can move the gradients at and beside Hf. In our tests it moved some heavy elements' by next to nothing, and Bi's in Bi₂Se₃ by over half.", "The gradients are those of the magnetic state, whose order, uneven filling of the orbitals or slight distortion can give a site a gradient or an asymmetry that the structure's symmetry forbids. Where it makes a site's atoms differ, the largest is given. An NQR line leaves out the hyperfine field of that order, which would split it.", "The remaining notes are on the crystal's structure and ground state.", "r²SCAN puts the magnetic metals Cr, Fe and Co too low in energy beside many of their compounds, so one that has been made can seem unstable, most of all where that element is among its competing phases."], "caution": "Some of these results are doubtful; see the notes after them.", "values": {"sites": {"Hf": {"Vzz_1e21_V_per_m2": -16.9, "asymmetry": 1.0, "isotope": "177Hf", "quadrupole_coupling_size_MHz": 1378, "highest_NQR_line_MHz": 264}, "Co": {"Vzz_1e21_V_per_m2": -2.77, "asymmetry": 0.16, "Vzz_axis": "along b (towards a neighbouring Hf)", "isotope": "59Co", "quadrupole_coupling_size_MHz": 28.1, "highest_NQR_line_MHz": 6.01}, "Zn": {"Vzz_1e21_V_per_m2": 3.24, "asymmetry": 0.32, "isotope": "67Zn", "quadrupole_coupling_size_MHz": 9.56, "highest_NQR_line_MHz": 2.81}}}, "structure": {"origin_choice": 2, "cell": {"a": 4.316, "b": 5.551, "c": 4.869}, "sites": [["Hf", "2a", 0.25, 0.25, 0.1149], ["Co", "2b", 0.25, 0.75, 0.1908], ["Zn", "4e", 0.25, 0.5044, 0.6389]], "relaxed_in": "r²SCAN", "starting_structure": "a guess, made by putting other elements into a known structure and scaling its cell"}, "ground_state": {"method": "r²SCAN", "program": "dft", "energy_above_hull_meV_per_atom": 61, "magnetic_order": "antiferromagnetic"}, "repeats": [{"of": "a calculation of field gradients", "report": ["It gave no result. The electrons settled in another state when they were calculated again."]}], "notes_on_the_results": {"notes": ["By Löwdin's projections, Co's d orbitals hold 7.94 electrons, and dxy + dx²−y² − (dxz + dyz)/2 − dz² is +0.03, with z along the axis of Vzz. These counts move charge from anions to cations, so they compare only between sites with like neighbours, and to about 0.03 electron. A positive imbalance makes Vzz more positive, but uneven p orbitals, which aren't counted, often outweigh it.", "At Hf and Zn, a coarser mesh of k-points may change the gradient by up to a quarter, or by 0.04 × 10²¹ V/m² where it is small.", "Where the asymmetry is near 1, Vzz's sign and axis say little.", "The remaining notes are on the crystal's structure and ground state.", "Started from a learned potential's guess instead, DFT relaxes the crystal into another form, with space group Pmmn and 14.88 Å³ per atom, which is 11 meV per atom lower, and which the energy above the hull doesn't count.", "Only some starts reach its moments, and DFT often gives such a metal moments that the real one lacks, so this one's may not be real."]}, "run_times": {"this_property": ["r²SCAN single point with electric field gradients, 2 runs (16 atoms, spin-polarised): 52 s (378 k-points) and 73 s (810 k-points) on 16 vCPUs (AMD EPYC).", "r²SCAN single point (16 atoms, 378 k-points, spin-polarised): 73 s on 16 vCPUs (AMD EPYC).", "Together these used 53 vCPU-minutes."]}}